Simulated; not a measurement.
{"formula": "BeGeSb2", "space_group": "I-42d", "property": "surface energy and band edges", "of": {"face": "(1 0 1)", "terminations": ["Sb, with Be at 0.65 Å beneath it as cut", "Be, with Sb at 0.50 Å beneath it as cut"]}, "method": {"name": "r²SCAN+rVV10 on a slab, with HSE06 for the band edges that are marked so", "program": "dft", "known_error": "We haven't tested such a face's values against measurement."}, "notes": ["The surface stress is rough: in our test on one face of a metal, it went from 0.8 to 1.9 N/m with the mesh and the thickness.", "The cut breaks 7.8 Be–Sb (2.44 Å) and 2.6 Ge–Sb (2.64 Å) bonds per nm², for the two new faces together.", "The slab's two sides differ, so its energy and stress are their means, and any pair of numbers is in the order of the terminations.", "The slab is bare and stoichiometric. A learned potential (PET-OMat) chose its cut and starting positions, from which r²SCAN+rVV10 relaxed it, with its middle held. A reconstruction may have been missed.", "The remaining notes are on the crystal's structure and ground state.", "With spin–orbit coupling a gap in r²SCAN+rVV10 is usually too narrow, so it needn't be nearer the real one than the gap without."], "caution": "Some of these results are doubtful; see the notes after them.", "values": {"mean_surface_energy_J_per_m2": 0.99, "ionisation_energy_eV": null, "electron_affinity_eV": null, "mean_tensile_surface_stress_averaged_over_directions_N_per_m": 1.2, "outer_atoms_move_out_from_slab_middle_A": [{"Sb": 0.0}, {"Be": -0.84}]}, "structure": {"cell": {"a": 5.845, "c": 11.744}, "sites": [["Be", "4a", 0, 0, 0], ["Ge", "4b", 0, 0, 0.5], ["Sb", "8d", 0.22, 0.25, 0.125]], "relaxed_in": "r²SCAN+rVV10", "starting_structure": "a calculated one from the Alexandria database", "slab": {"atoms": 32, "thickness_A": 20.9, "surface_cell": {"a": 5.85, "b": 7.18, "gamma": 114.0}}}, "ground_state": {"method": "r²SCAN+rVV10", "program": "dft", "energy_above_hull_meV_per_atom": 15, "magnetic_order": "none"}, "notes_on_the_results": {"notes": ["Once relaxed, the slab seems to have an electric field inside, which tilts its levels from one face to the other. So its levels are unreliable, and aren't given as values.", "The slab has no gap, because its faces have states of their own or charge passes between them. Moments or a larger reconstruction could open a gap and lower the energy.", "The values leave out spin–orbit coupling, which takes the crystal's gap from 0.17 to 0.00 eV, and can move both band edges. If it inverts the bands, the real face may have states that cross the gap.", "Another cut of this face gives 0.92 J/m², as the mean of its two sides.", "Another cut of this face gives 0.92 J/m².", "The remaining notes are on the crystal's structure and ground state.", "In r²SCAN+rVV10, a gap as narrow as this crystal's is often half the real one, or less."]}, "run_times": {"this_property": ["The learned potential PET-OMat, first guess at the structure, which DFT may not use (8 atoms): 12 s on 4 vCPUs (AMD EPYC).", "The learned potential PET-OMat, screening and relaxations of candidate slabs, 4 runs (at most 128 atoms): from 40 s (1 face) to 4.9 min (13 faces) on 16 vCPUs (AMD EPYC), summing to 7.7 min.", "r²SCAN+rVV10 single point, 26 runs: from 14 s (16 atoms, 84 k-points) to 3.0 min (64 atoms, 40 k-points, cell with vacuum) on 16 vCPUs (AMD EPYC), summing to 24 min.", "r²SCAN+rVV10 single point, 5 runs: from 14 s (8 atoms, 150 k-points) to 31 s (16 atoms, 105 k-points) on 4 vCPUs (AMD EPYC), summing to 2.0 min.", "r²SCAN+rVV10 single point, 2 runs (8 atoms): 56 s (1,024 k-points) and 1.9 min (1,120 k-points) on 4 vCPUs.", "r²SCAN+rVV10 single point (24 atoms, 64 k-points, cell with vacuum): 44 s on 16 vCPUs (AMD EPYC).", "r²SCAN+rVV10 relaxation in a fixed cell, 11 runs (cell with vacuum): from 25 s (24 atoms, 16 k-points, 5 steps) to 3.7 min (64 atoms, 24 k-points, 4 steps) on 16 vCPUs (AMD EPYC), summing to 15 min.", "r²SCAN+rVV10 single point with band energies, 3 runs (64 atoms, cell with vacuum): from 2.3 min (15 k-points, bands at 18 k-points) to 3.4 min (40 k-points, bands at 17 k-points) on 16 vCPUs (AMD EPYC), summing to 8.1 min.", "r²SCAN+rVV10 single point with band energies, 2 runs (8 atoms, bands at 1 k-point): 7 s (75 k-points) and 10 s (5×5×5 k-mesh) on 4 vCPUs (AMD EPYC).", "HSE06 single point with band energies, 2 runs (8 atoms, 75 k-points): 16 s (bands at 2 k-points) and 23 s (bands at 3 k-points) on 16 vCPUs (AMD EPYC).", "HSE06 single point, 5 runs (cell with vacuum): from 68 s (24 atoms, 9 k-points) to 4.0 min (48 atoms, 6 k-points) on 16 vCPUs (AMD EPYC), summing to 12 min.", "r²SCAN+rVV10 relaxation in a fixed cell (24 atoms, 16 k-points, cell with vacuum, 4 steps): 1.8 min on 4 vCPUs (Intel Xeon 6975P-C).", "r²SCAN+rVV10 relaxation in a fixed cell (24 atoms, 36 k-points, cell with vacuum, 4 steps): 5 s on one H100 GPU.", "Together these used 19 vCPU-hours and 5 s of an H100.", "These runs were for 7 cuts of its faces together."]}}